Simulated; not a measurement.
{"material": "amorphous SiO₂/largely crystalline HfO₂ with an oxide layer of 75% La and 25% Rb", "family": "dipole layers between amorphous silica and largely crystalline hafnia", "design": {"dopant": "Rb", "codopant": "La", "share": 75}, "added_cations_1e14_per_cm2": {"La": 5.44, "Rb": 1.81}, "method": "Learned potentials made this structure. NEP89 quenched the two films, and PET-MAD relaxed them, and then, with every mass set to 25 u, melted the middle of the stack at 5000 K, held it at 3200 K for 4.5 ps, cooled it to 1400 K in 9 ps and then to 100 K, and relaxed it. r²SCAN at 500 eV (PAW, Γ point, dipole correction) then relaxed it for up to 12 steps, towards 0.12 eV/Å. Atoms tagged 0 stayed where the potentials put them, and those tagged 2 moved as one body. The undoped stacks' and crystalline oxides' values were calculated beforehand in the DFT code, with the same PAW files. A threshold shift is the vacuum step of a blank, which is the same stack with a layer of HfO₂, less this stack's.", "check_against_measurements": "This method missed its check: for six elements, differences between mean shifts were 0.32 V off, where 0.25 was allowed and predicting no change gives 0.44. That supports a large change's direction, and not its size. The other quantities are unchecked. No measured shift was compared for Rb.", "limits": "There is no silicon channel, gate metal or fixed charge, and the layer was put at the interface by hand. The potentials have no explicit long-range electrostatics. PET-MAD's energies favour large dipoles more than r²SCAN's do, so it probably exaggerates differences between layers. The slab's free faces can set its gap. The melt's height is fixed by an assumed volume for each oxide, which the added thickness mostly repeats.", "note": "This is one small glass. Its step scatters from glass to glass by 0.6 to 1.2 V, depending on the layer, so only the mean of many is a prediction. A state's shares are as the DFT code divides it among the atoms, and another division would give other shares.", "zero_of_the_shifts": "The blank only adds HfO₂ to HfO₂, which should shift nothing, yet its vacuum step lies 0.26 ± 0.05 V from that of the stack with no layer, for an unknown cause. So the zero of these shifts is unsure by about that much, and those from the blank were mostly more negative than the measured ones.", "threshold_shift_of_all_cells_V": {"mean": -1.153, "standard_error": 0.085, "cells": 126, "mean_from_the_stack_with_no_layer": -0.885}, "r2SCAN": {"vacuum_step_hafnia_less_silica_eV": -0.376, "slab_gap_eV": 4.153, "highest_filled_state_shares": {"O": 0.95, "Si": 0.0, "Hf": 0.05, "La": 0.0, "Rb": 0.0}, "lowest_empty_state_shares": {"O": 0.45, "Si": 0.05, "Hf": 0.03, "La": 0.41, "Rb": 0.06}, "threshold_shift_V": -1.173, "largest_force_left_eV_per_angstrom": 0.096, "dopants": {"La": {"effective_coordination_number": 5.19, "oxygen_bond_angstrom": 2.428, "share_of_its_oxygens_on_Si": 0.44, "share_of_its_oxygens_on_Hf": 0.64}, "Rb": {"effective_coordination_number": 6.22, "oxygen_bond_angstrom": 2.84, "share_of_its_oxygens_on_Si": 0.38, "share_of_its_oxygens_on_Hf": 0.69}}, "Si_O_Si_bridges": 43, "oxygens_on_one_Si": 10, "O_O_bonds": 0}, "structure_from_the_learned_potentials": {"cell_angstrom": [10.5, 10.5, 30.0], "elements": "O O Si O O O O O O O Si O O O Si Si O O Si Si O O Si Si O O Si O Si Si O Si Si Si Si Si O Si Si O Si O Si O O O O O Si O O O O O O Si O O O O O O O Si O O Si O O O O O Hf O O Hf O O O O O Hf Hf Hf O Hf O O O O Hf O O O Hf O O Hf Hf O O O O O O O Hf O O O Hf Hf Hf O O O O O O O O Hf O O O Hf Hf Hf O Hf O Hf O O Hf O O O O Hf Hf Hf O O La O O O O O La La O O La La Rb O O Rb La O", "tags": "010111010010110100001001011111000111000000000101000011110111110111111000211212212211112222212211112211211212211121122121221121121222211211221221111111111111111111", "positions_angstrom": [[8.918, 8.432, 8.594], [3.471, 0.29, 12.446], [9.775, 1.052, 7.361], [8.095, 10.121, 10.338], [9.981, 8.111, 11.026], [5.814, 0.255, 11.325], [4.837, 8.443, 8.192], [5.158, 4.133, 15.614], [6.283, 1.078, 8.808], [0.777, 1.049, 6.773], [5.543, 7.821, 13.531], [5.702, 6.305, 5.764], [1.081, 9.967, 10.458], [4.524, 6.619, 10.076], [7.134, 6.383, 6.636], [3.746, 0.517, 14.026], [3.78, 4.45, 5.509], [2.109, 9.531, 5.648], [1.842, 8.138, 6.49], [5.511, 2.351, 8.162], [3.843, 2.103, 14.362], [2.535, 3.349, 7.463], [4.111, 5.93, 6.16], [7.882, 3.751, 10.614], [6.579, 3.515, 7.94], [1.492, 8.558, 12.745], [0.578, 1.02, 10.187], [1.973, 7.099, 10.677], [1.1, 8.474, 11.214], [8.593, 8.568, 10.158], [4.159, 5.885, 7.784], [8.142, 3.76, 7.662], [2.794, 3.078, 9.032], [5.192, 3.031, 14.465], [3.115, 5.902, 10.568], [9.597, 2.491, 12.71], [8.94, 2.442, 7.061], [2.239, 0.499, 6.346], [9.228, 8.556, 7.004], [8.087, 7.658, 6.234], [5.133, 6.892, 8.627], [8.111, 5.044, 6.637], [3.501, 2.99, 6.198], [4.367, 2.756, 9.231], [4.866, 2.257, 6.688], [0.022, 1.763, 11.524], [2.849, 6.98, 5.841], [6.591, 4.727, 10.97], [3.508, 9.333, 8.522], [3.264, 0.193, 7.628], [6.653, 6.576, 8.178], [2.259, 8.384, 8.059], [7.583, 7.58, 10.875], [10.264, 3.118, 14.029], [3.828, 5.32, 11.949], [4.439, 9.896, 11.501], [0.204, 7.961, 6.546], [2.565, 4.562, 9.798], [7.472, 2.199, 10.683], [8.091, 10.167, 15.788], [4.788, 8.506, 12.245], [5.198, 10.375, 14.437], [8.663, 4.085, 9.173], [6.943, 0.744, 10.26], [3.692, 9.688, 10.086], [8.912, 3.864, 11.901], [5.44, 5.012, 12.155], [1.831, 1.94, 9.649], [8.634, 10.253, 20.777], [9.102, 10.183, 6.752], [2.8, 1.732, 5.416], [9.939, 0.973, 8.98], [10.32, 7.984, 24.158], [4.994, 0.056, 20.983], [3.302, 0.164, 18.935], [6.82, 2.736, 24.16], [1.923, 2.902, 20.163], [1.573, 4.029, 24.532], [3.32, 1.26, 22.77], [10.129, 7.634, 18.373], [10.318, 9.235, 22.574], [3.32, 2.734, 24.158], [7.214, 0.267, 14.226], [10.336, 8.944, 20.299], [1.737, 8.018, 19.945], [8.618, 6.155, 18.945], [8.57, 1.59, 24.584], [3.32, 6.511, 22.772], [6.821, 6.51, 22.772], [8.568, 9.279, 24.532], [8.57, 5.398, 23.059], [6.907, 4.954, 18.796], [10.321, 6.513, 22.768], [1.569, 1.588, 24.582], [1.396, 1.263, 19.109], [9.864, 7.426, 14.419], [8.696, 7.648, 20.544], [0.063, 3.961, 20.48], [3.32, 7.984, 24.159], [5.069, 1.588, 24.584], [1.485, 10.41, 20.912], [10.359, 10.306, 18.717], [10.319, 1.262, 22.772], [4.53, 7.684, 14.779], [6.521, 2.115, 14.813], [5.07, 6.838, 24.584], [6.594, 4.028, 20.478], [6.819, 9.234, 22.576], [10.319, 3.985, 22.578], [5.221, 1.35, 17.371], [6.943, 8.769, 20.167], [8.647, 0.989, 18.944], [6.821, 7.983, 24.159], [4.97, 8.215, 19.902], [10.463, 5.028, 18.788], [5.066, 4.029, 24.533], [8.566, 4.03, 24.534], [4.754, 3.048, 19.861], [6.82, 1.261, 22.772], [5.077, 5.292, 20.989], [8.572, 6.838, 24.584], [5.07, 0.148, 23.059], [7.118, 2.257, 19.62], [6.853, 10.312, 18.874], [3.32, 3.984, 22.574], [3.289, 4.44, 20.361], [5.284, 1.188, 19.336], [1.568, 0.149, 23.057], [1.528, 5.282, 21.029], [5.07, 5.399, 23.06], [5.069, 9.278, 24.532], [8.568, 0.15, 23.059], [6.819, 3.983, 22.576], [2.581, 8.147, 17.089], [3.331, 9.202, 20.458], [1.568, 9.279, 24.53], [10.025, 2.134, 19.883], [8.596, 4.861, 20.785], [3.32, 9.233, 22.575], [10.32, 2.734, 24.16], [1.534, 6.764, 18.158], [1.569, 5.399, 23.06], [1.568, 6.838, 24.584], [7.342, 7.711, 18.408], [4.288, 9.76, 16.739], [6.051, 6.282, 13.014], [8.776, 2.176, 17.317], [2.972, 5.494, 18.749], [1.218, 5.956, 16.319], [8.595, 1.262, 13.159], [2.0, 7.596, 14.755], [8.7, 7.961, 16.31], [5.481, 3.648, 12.992], [7.031, 8.484, 13.815], [6.799, 3.258, 17.018], [8.609, 6.71, 12.709], [5.06, 6.348, 17.302], [1.239, 2.179, 17.416], [8.603, 5.598, 16.876], [0.224, 0.626, 15.319], [10.496, 3.962, 16.447], [2.75, 10.214, 15.019]]}, "structure_after_r2SCAN": {"cell_angstrom": [10.5, 10.5, 30.0], "elements": "O O Si O O O O O O O Si O O O Si Si O O Si Si O O Si Si O O Si O Si Si O Si Si Si Si Si O Si Si O Si O Si O O O O O Si O O O O O O Si O O O O O O O Si O O Si O O O O O Hf O O Hf O O O O O Hf Hf Hf O Hf O O O O Hf O O O Hf O O Hf Hf O O O O O O O Hf O O O Hf Hf Hf O O O O O O O O Hf O O O Hf Hf Hf O Hf O Hf O O Hf O O O O Hf Hf Hf O O La O O O O O La La O O La La Rb O O Rb La O", "tags": "010111010010110100001001011111000111000000000101000011110111110111111000211212212211112222212211112211211212211121122121221121121222211211221221111111111111111111", "positions_angstrom": [[8.918, 8.432, 8.594], [3.423, 0.258, 12.399], [9.775, 1.052, 7.361], [8.088, 10.134, 10.322], [9.964, 8.134, 11.001], [5.803, 0.244, 11.323], [4.837, 8.443, 8.192], [5.133, 4.106, 15.424], [6.283, 1.078, 8.808], [0.777, 1.049, 6.773], [5.552, 7.795, 13.446], [5.702, 6.305, 5.764], [1.082, 9.966, 10.413], [4.503, 6.618, 10.064], [7.134, 6.383, 6.636], [3.723, 0.479, 13.98], [3.78, 4.45, 5.509], [2.109, 9.531, 5.648], [1.842, 8.138, 6.49], [5.511, 2.351, 8.162], [3.8, 2.075, 14.237], [2.535, 3.349, 7.463], [4.111, 5.93, 6.16], [7.849, 3.752, 10.59], [6.579, 3.515, 7.94], [1.488, 8.584, 12.703], [0.59, 1.014, 10.16], [1.938, 7.099, 10.638], [1.081, 8.485, 11.188], [8.58, 8.583, 10.149], [4.159, 5.885, 7.784], [8.142, 3.76, 7.662], [2.794, 3.078, 9.032], [5.156, 2.985, 14.3], [3.083, 5.913, 10.543], [9.563, 2.445, 12.637], [8.94, 2.442, 7.061], [2.239, 0.499, 6.346], [9.228, 8.556, 7.004], [8.087, 7.658, 6.234], [5.133, 6.892, 8.627], [8.111, 5.044, 6.637], [3.501, 2.99, 6.198], [4.367, 2.756, 9.231], [4.866, 2.257, 6.688], [0.027, 1.77, 11.474], [2.849, 6.98, 5.841], [6.565, 4.744, 10.888], [3.508, 9.333, 8.522], [3.264, 0.193, 7.628], [6.653, 6.576, 8.178], [2.259, 8.384, 8.059], [7.556, 7.584, 10.818], [10.264, 3.037, 13.944], [3.786, 5.337, 11.924], [4.423, 9.885, 11.486], [0.204, 7.961, 6.546], [2.547, 4.564, 9.777], [7.44, 2.206, 10.67], [8.036, 10.101, 15.698], [4.766, 8.469, 12.179], [5.191, 10.333, 14.315], [8.663, 4.085, 9.173], [6.927, 0.745, 10.264], [3.682, 9.692, 10.069], [8.871, 3.845, 11.882], [5.405, 5.005, 12.074], [1.841, 1.929, 9.625], [8.578, 10.081, 20.497], [9.102, 10.183, 6.752], [2.8, 1.732, 5.416], [9.939, 0.973, 8.98], [10.283, 7.786, 23.893], [5.0, -0.156, 20.721], [3.278, 0.013, 18.704], [6.782, 2.539, 23.895], [1.881, 2.714, 19.897], [1.535, 3.832, 24.267], [3.282, 1.063, 22.506], [10.108, 7.469, 18.211], [10.281, 9.038, 22.309], [3.282, 2.537, 23.893], [7.195, 0.198, 14.12], [10.28, 8.769, 20.047], [1.7, 7.833, 19.744], [8.584, 5.981, 18.75], [8.533, 1.393, 24.32], [3.282, 6.314, 22.508], [6.784, 6.313, 22.507], [8.531, 9.082, 24.267], [8.533, 5.201, 22.795], [6.864, 4.825, 18.595], [10.283, 6.316, 22.504], [1.531, 1.391, 24.318], [1.351, 1.075, 18.849], [9.866, 7.366, 14.263], [8.623, 7.479, 20.331], [0.029, 3.754, 20.236], [3.283, 7.787, 23.894], [5.032, 1.391, 24.319], [1.434, 10.227, 20.642], [10.299, 10.121, 18.431], [10.282, 1.065, 22.507], [4.577, 7.649, 14.717], [6.49, 2.072, 14.609], [5.033, 6.641, 24.319], [6.558, 3.844, 20.244], [6.782, 9.037, 22.311], [10.282, 3.788, 22.313], [5.187, 1.227, 17.137], [6.884, 8.634, 19.93], [8.6, 0.824, 18.639], [6.784, 7.786, 23.894], [4.903, 8.066, 19.557], [10.42, 4.866, 18.571], [5.028, 3.832, 24.268], [8.529, 3.833, 24.269], [4.735, 2.878, 19.623], [6.783, 1.064, 22.508], [5.035, 5.112, 20.73], [8.535, 6.641, 24.32], [5.032, -0.049, 22.794], [7.087, 2.095, 19.349], [6.796, 10.148, 18.595], [3.282, 3.787, 22.309], [3.251, 4.24, 20.112], [5.25, 1.031, 19.09], [1.531, -0.048, 22.792], [1.491, 5.09, 20.763], [5.032, 5.202, 22.795], [5.032, 9.081, 24.268], [8.531, -0.048, 22.794], [6.782, 3.786, 22.311], [2.574, 7.978, 16.944], [3.288, 9.036, 20.2], [1.53, 9.082, 24.265], [9.987, 1.941, 19.607], [8.566, 4.678, 20.548], [3.283, 9.036, 22.31], [10.283, 2.537, 23.895], [1.523, 6.592, 17.987], [1.532, 5.202, 22.795], [1.531, 6.641, 24.32], [7.324, 7.573, 18.178], [4.381, 9.556, 16.598], [6.031, 6.252, 12.945], [8.734, 2.072, 17.073], [2.939, 5.272, 18.485], [1.167, 5.856, 16.122], [8.583, 1.196, 13.049], [2.034, 7.47, 14.648], [8.739, 7.873, 16.212], [5.428, 3.596, 12.821], [7.03, 8.468, 13.694], [6.759, 3.18, 16.83], [8.601, 6.642, 12.627], [5.043, 6.238, 17.175], [1.208, 1.975, 17.16], [8.566, 5.476, 16.672], [0.209, 0.417, 15.07], [10.486, 3.795, 16.262], [2.77, 10.149, 14.978]]}, "run_times": ["melt and quench of 2 cells with the learned potential PET-MAD, 64 runs (162 atoms): 1,971 to 5,144 s each on 4 vCPUs (AMD EPYC, Intel Xeon).", "r²SCAN relaxation, 126 runs (162 atoms): 99 to 1,410 s each on 16 vCPUs (AMD EPYC, Intel Xeon).", "HSE06 single point, 4 runs (162 atoms): 381 to 1,614 s each on 16 vCPUs (AMD EPYC, Intel Xeon)."]}